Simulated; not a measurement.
{"formula": "BaSrRhO3", "space_group": "C2/m", "property": "orbital make-up of the electronic states", "method": {"name": "r²SCAN, with Löwdin's projections of the states", "program": "our DFT code", "known_error": "In our tests on 61 crystals, our DFT code and VASP agreed within 0.05 eV on a centre and 1 point on a share nine times in ten, but another choice of orbitals often changes a share by 10 to 60% of itself, and typically moves a centre by 0.1 eV, or by 0.3 for an early metal's d and 0.7 for a metal's p."}, "notes": ["Our DFT code projects the states on free atoms' orbitals, made orthogonal by Löwdin's method, and our own script averages over energy, so counts and shares are approximate.", "A shell's centre is the mean energy of the middle 80% of its filled states, over all its element's atoms, and its marks are the means around their 10% and 90% points. Its count includes its share of the bonds, so a formally empty shell has one too.", "What a shell has below the lowest energy that is counted, as in the 2s bands of N, O and F, is left out, so its count can be short.", "Energies are from the Fermi level, and states are counted down to −12 eV, or −17 for Ba 5p. A shell may have gaps between its marks, so its centre is a mean and needn't be a level. Weight in a distant band can pull a mark far out, and the centre too.", "Densities of states are of both spins, and are converged to about 5%, except beside narrow peaks and in dips. Those at the Fermi level are averaged over about 0.1 eV, so beside a steep edge they take in its tail.", "The rest of the states lies in shells that aren't named, such as most elements' outer s, or in no orbital, as between the atoms. Most metals' empty p shells aren't projected on, so their neighbours' counts and shares take in part of that weight.", "The empty d shells of Ba and Sr are projected on for the shares, and not for the counts.", "The d shells of Ba and Sr are wide enough to take in part of the neighbours' states, so their weight at the Fermi level can be too high.", "These states are calculated without spin–orbit coupling, which would split Ba 5p.", "The remaining notes are on the crystal's structure and ground state.", "Without a U, r²SCAN can turn an insulating oxide or halide with moments into a metal.", "r²SCAN can give a metal moments that are too large, or that the real one lacks, and can choose the wrong order."], "caution": "The crystal's structure or ground state is in some doubt; see the notes after the results.", "values": {"filled_shells": {"Ba 5p": {"electrons_per_atom": 5.9, "centre_eV": -12.17, "lower_mark_eV": -12.5, "upper_mark_eV": -11.1}, "Rh 4d": {"electrons_per_atom": 7.6, "centre_eV": -2.24, "lower_mark_eV": -5.5, "upper_mark_eV": -0.4}, "O 2p": {"electrons_per_atom": 5.1, "centre_eV": -3.34, "lower_mark_eV": -5.6, "upper_mark_eV": -1.3}}, "states_at_the_fermi_level_per_eV_per_atom": 0.16, "mean_states_per_eV_per_atom_in_ranges_from_the_fermi_level": {"−1.5 to 0 eV": 0.61, "−0.3 to 0 eV": 0.46, "0 to 0.3 eV": 0.13, "0 to 1.5 eV": 0.13}, "shares_at_the_fermi_level_percent": {"Rh 4d": 67, "O 2p": 27, "Ba 5d": 2, "Sr 4d": 2, "the rest": 3}, "states_at_the_fermi_level_per_eV_per_atom_of_its_element": {"Ba 5d": 0.02, "Sr 4d": 0.017, "Rh 4d": 0.64, "O 2p": 0.085}}, "structure": {"cell": {"a": 13.693, "b": 3.893, "c": 7.561, "beta": 105.91}, "sites": [["Ba", "4i", 0.1446, 0, 0.0747], ["Sr", "4i", 0.1501, 0, 0.5723], ["Rh", "4i", 0.5, 0, 0.2687], ["O", "4i", 0.0002, 0, 0.7287], ["O", "4i", 0.3412, 0, 0.6558], ["O", "4i", 0.3423, 0, 0.1876]], "relaxed_in": "r²SCAN", "starting_structure": "a calculated one from the Alexandria database"}, "ground_state": {"method": "r²SCAN", "program": "our DFT code", "energy_above_hull_meV_per_atom": 29, "magnetic_order": "ferromagnetic", "kind_of_order_is_decided_in_this_method": false}, "notes_on_the_results": {"notes": ["Within 1.5 eV of the Fermi level the density of states, per eV and atom and averaged over about 0.1 eV, is highest (1.23) at −0.55 eV. It stays above half of that from −0.88 to −0.23 eV. Within 1.5 eV of the Fermi level it is lowest (0.027) at +1.20 eV.", "The remaining notes are on the crystal's structure and ground state.", "The magnetic order is undecided, since the lowest states are too close to rank with confidence.", "The ground state leaves out spin–orbit coupling, which is strong on Rh, and can change or remove the moments, and with them the order and any gap."]}, "run_times": {"this_property": ["Our DFT code, r²SCAN single point with density of states, 2 runs (12 atoms, 500 k-points, 2,916-point k-mesh for the density of states, spin-polarised): 2.4 to 2.8 min each on 16 vCPUs (AMD EPYC).", "Of these, the runs added for the analysis of the shells (methods run: r²SCAN) used 45 vCPU-minutes.", "Of these, the runs added for the analysis of the Fermi level (methods run: r²SCAN) used 39 vCPU-minutes.", "A calculation may also rest on runs that weren't added for it."]}}